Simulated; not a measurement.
{"fragment": "WOCl4", "formula": "WOCl4", "covered_by": "W*, 23 in the cell, or 18.5 a nm²", "face": "tetragonal WSi₂(112)", "about": "Part of a network of reactions for the thermal atomic layer deposition of WSi2 on itself. The slab was cut from the crystal at rev-vdW-DF2's lattice (a = 3.226, c = 7.858 Å), and is 8.4 Å thick, with its lowest 57% of atoms held and Si outermost. In rev-vdW-DF2 it had the lowest surface energy of 19 endings of 9 low-index faces that aren't polar, each in its smallest cell, at chemical potentials midway between those of the film's equilibria with its two neighbouring solids. In rev-vdW-DF2's tests of this slab with Cl, CO and an adatom, a finer k-mesh than the energies' moved an energy of adsorption by up to 0.005 eV (0.3%), a wider cell (where the site was the same) by 0.04 eV (2.4%), and more held layers by 0.09 eV (5.5%), where the percentages are of those energies' mean size. Its outer atoms shift off their symmetric places, in patterns that lie within 0.02 eV a cell of one another. The film is taken to be this form of the crystal, though it may grow in another, or be amorphous.", "method": "Plane-wave PAW DFT in our DFT code. rev-vdW-DF2 made the structures and vibrations, from starts that learned potentials proposed, and r²SCAN+rVV10, optB88-vdW and RPBE are single points on those structures. optB88-vdW is close kin to rev-vdW-DF2, so their agreement shows little. RPBE has no dispersion, so it binds large fragments too weakly, to the slab and to each other. A star marks what is adsorbed. Energies are electronic, with no zero-point energy unless they say so. PET-MAD ran with D3 dispersion. The slab is W24Si60, with its lowest 48 atoms held, in a cell of 1.24 nm² by 27.5 Å, with a dipole correction. Its k-mesh is 2×2 shifted for structures and 3×3 for energies, which are extrapolated from a Gaussian smearing of 0.2 eV. Each energy had a search for lower electronic states. rev-vdW-DF2's also tested for a magnet, and the other methods have spin only where it found one. In a bond or a structure the slab's atoms are marked (s) and the layer's (l), and z is from the slab's highest atom under the layer alone. Atoms count as bonded within 1.22 times the sum of their covalent radii plus 0.1 Å, and hollows of different stacking aren't told apart. Wavenumbers are with the slab held still, so by the reduced mass the stretch of a bond to one of its atoms is too low, by up to about half where that atom is much the lighter. The layer is held still too, so the stretch of a heavy atom's bond to one of its light atoms can be several times too low. The layer serves as the surface. Its atoms stay near their places in the lowest arrangement found in which all touch the slab, and none of the slab's moves by over about 1.8 Å. Each energy is taken against that layer alone. Whatever the equation names is added to the whole layer. Whether such a layer would form, or last at a process's temperature, isn't tested here.", "the_layer_alone_in_rev-vdW-DF2": {"copies_by_their_bonds": {"W to 1 Si": 8, "W to 5 Si and 2 W": 5, "W to 2 Si": 4, "W to 3 Si and 1 W": 3, "W to 2 Si and 1 W": 2, "W to 5 Si and 1 W": 1}, "contacts_of_bonding_length_between_copies": {"W–W": 73}}, "known_errors": ["Against 9 binding energies of H, O and small molecules on Ru, Rh and Ir, derived from measurements, the mean absolute error was 0.33 eV (29% of the mean size) in rev-vdW-DF2, 0.49 (43%) in r²SCAN+rVV10, 0.33 (29%) in optB88-vdW and 0.29 (25%) in RPBE. In rev-vdW-DF2, all of them were too strong. RPBE's error is mostly that of NH₃ and two alkanes, which it binds too weakly or not at all. In rev-vdW-DF2, 7 differences between them of over 0.2 eV (0.61 on average) were 25% off, and 100% had the right sign. So rev-vdW-DF2 missed our pass mark (0.2 eV and 25%, with differences under 50% off and 85% right in sign). Trends between faces are barely tested. No measured case had a halogen, a precursor or a large ligand, or was on Mo or a compound.", "In all 26 whole reactions that were checked against tabulated enthalpies (of metal halides, carbonyls and RuO₄), all four methods put the way from the gaseous precursor to the film too far uphill, by a mean 1.6 to 1.9 eV a molecule (47% to 57% of the mean size). Their spread doesn't show this error, and how it's shared among the steps is unknown.", "That check is of clean faces. Among spectators only two values were checked, water's binding among O on Ru and CO's barrier to burning among O on Rh (with 0.44 of a layer, against the measured 0.5), and the mean absolute error was 0.18 eV (20% of the mean size) in rev-vdW-DF2, 0.33 (37%) in r²SCAN+rVV10, 0.18 (21%) in optB88-vdW and 0.27 (30%) in RPBE. These are too few for a pass.", "A lower arrangement may exist. A fragment that is no step's reactant has seldom had such a start.", "Of 161 random states and tops on covered faces, a search twice as long from another seed found one lower by over 0.1 eV for 29 (18%), by 1.12 eV at most, and only a higher one for 25. It found one for 1 of the 2 that had none.", "In 14 random cases with no spin in the narrower cells, VASP's r²SCAN+rVV10 gave the saddles' heights over their two ends within 0.008 eV of this program's on average (1.0% of their mean size), and 0.04 eV at worst."], "search": "The learned potential PET-MAD relaxed 112 starts, and then 96 changes to the lowest. The starts brought the free molecule down onto the layer, and as that could bond its centre to the surface, 72 more were docked. Another learned potential relaxed the lowest again, with more starts. DFT relaxed 5 of the proposed structures.", "reaction": "WOCl4(g) → WOCl4*", "its_energy_eV": {"covered": {"rev-vdW-DF2": -7.32, "r²SCAN+rVV10": -8.15, "optB88-vdW": -7.2, "RPBE": -5.39, "range": "2.76 eV, 39% of their mean size (0.95 eV without RPBE)", "signs": "agree"}}, "in_rev-vdW-DF2": {"bonded": "W to 4 W; Cl to 2 W (×3); O to 2 W", "bonds_to_the_slab_Å": {"W1–W(l)": [2.63, 2.79, 2.84, 2.94], "Cl2–W(l)": [2.47, 2.58], "Cl4–W(l)": [2.48, 2.56], "Cl5–W(l)": [2.42, 2.65], "O6–W(l)": [2.06, 2.09]}, "own_bonds_Å": {"W1–Cl2": 2.57, "W1–Cl3": 2.36, "W1–Cl4": 2.62, "W1–Cl5": 2.76, "W1–O6": 1.96}, "bader_charge_e": -2.07, "bader_charges_e": {"W1": 1.24, "Cl2": -0.56, "Cl3": -0.55, "Cl4": -0.56, "Cl5": -0.58, "O6": -1.07}, "work_function_eV": {"the_layer_alone": 4.53, "with_it": 5.02}, "wavenumbers_cm-1": "62 71 81 99 106 115 124 137 159 179 206 256 262 270 324 341 461 555", "structure_Å": "W1 0.00 0.00 4.10; Cl2 2.54 -0.37 4.31; Cl3 0.07 -0.42 6.42; Cl4 -2.50 0.50 4.72; Cl5 -0.58 -2.70 4.22; O6 0.49 1.88 3.82; W(l) -0.67 2.08 2.13; W(l) 0.29 -0.53 1.39; W(l) 1.91 1.25 2.41; W(l) -1.99 -1.02 2.73; W(l) 3.02 -1.30 2.08; W(l) -3.65 1.31 2.67; W(l) -0.67 -3.61 1.98"}, "notes": ["So that value says nothing of the layer's effect, and isn't given."], "doubts": ["Some of these results are doubtful; see the notes after them."], "notes_on_the_results": {"doubts": ["In rev-vdW-DF2 3 of 5 starts of WOCl4* didn't stay as they were. The lowest of those became WOCl2* + 2 Cl*, 1.00 eV below the given state, which may be short-lived.", "On PET-MAD 101 of 112 starts of WOCl4* broke up, so it may split as it lands. Its state is only the lowest that stayed whole.", "The layer itself may not last. In rev-vdW-DF2 a structure of it in which a copy rose out of contact with the slab lay 0.14 eV lower, and was set aside."]}, "run_times": ["a search for a fragment's layers with the learned potential PET-MAD (112 atoms): 5,081 s on 16 vCPUs (AMD EPYC).", "anneals by molecular dynamics, and relaxations with a learned potential, and not DFT (107 atoms): 39 s on one shared H100.", "relaxations with a learned potential, and not DFT, 2 runs (107 to 113 atoms): 2 to 28 s each on one shared H100.", "rev-vdW-DF2 relaxation of a slab in our DFT code, 10 runs (107 to 113 atoms): 143 to 777 s each on 16 vCPUs (AMD EPYC, Intel Xeon).", "rev-vdW-DF2 single point on a slab in our DFT code, with a search for lower electronic states, 5 runs (107 to 113 atoms): 27 to 605 s each on 16 vCPUs (AMD EPYC).", "a search for a fragment's poses with the learned potential PET-MAD (113 atoms): 1,614 s on 16 vCPUs (AMD EPYC).", "r²SCAN+rVV10 single point on a slab in our DFT code, with a search for lower electronic states, 2 runs (107 to 113 atoms): 396 to 460 s each on 16 vCPUs (Intel Xeon).", "optB88-vdW single point on a slab in our DFT code, with a search for lower electronic states, 2 runs (107 to 113 atoms): 53 to 87 s each on 16 vCPUs (AMD EPYC).", "RPBE single point on a slab in our DFT code, with a search for lower electronic states, 2 runs (107 to 113 atoms): 45 to 47 s each on 16 vCPUs (AMD EPYC).", "rev-vdW-DF2 force constants of an adsorbate by finite differences in our DFT code (113 atoms): 882 s on 16 vCPUs (Intel Xeon)."]}